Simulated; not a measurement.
{"formula": "USi3", "space_group": "Pm-3m", "property": "relaxed structure and ground state", "method": {"name": "PBE", "program": "VASP 6.6.1", "in_general": "The crystal is relaxed with density functional theory in VASP, a plane-wave PAW code, using PBE, a GGA functional, with spin. DFT starts from a learned potential's guess (PET-MAD or PET-OMat) where that lies near the starting structure, and from the starting structure too where the guess goes far. A few collinear magnetic orders are tried wherever a moment survives, and the relaxation keeps the starting symmetry unless such an order lowers it. All this is at 0 K, for perfectly ordered crystals, without zero-point energy, spin–orbit coupling, a Hubbard U or long-range dispersion forces. VASP gives the energies, forces and stresses, and our own optimiser moves the atoms and the cell, with the stress corrected for the finite cutoff.", "caveats": ["Spin–orbit coupling, which is left out, splits the 5f bands of uranium, and DFT can miss strong correlation in them, so the real states at the Fermi level may be quite different."]}, "notes": ["Uranium has no stable isotope, so this crystal is radioactive."], "structure": {"cell": {"a": 4.023}, "sites": [["U", "1a", 0, 0, 0], ["Si", "3c", 0, 0.5, 0.5]], "relaxed_in": "PBE", "starting_structure": "a measured one from the Crystallography Open Database", "before_relaxation": {"space_group": "Pm-3m", "cell": {"a": 4.036}, "sites": [["U", "1a", 0, 0, 0], ["Si", "3c", 0, 0.5, 0.5]]}}, "values": {"volume_Å3_per_atom": 16.27, "density_g_per_cm3": 8.22, "formation_energy_eV_per_atom": -0.384, "band_gap_eV": 0.0, "magnetic_order": "none"}, "measured": ["Measured at an unlisted temperature: a = 4.036 Å (Fiz.-Khim. Splavov Tugoplavkikh Soedin. Toriem Uranom, page 123, 1972; COD 1539619). The relaxed volume is 1.0% smaller."], "notes_on_the_results": {"notes": ["Relaxed USi₃: space group Pm-3m, 4 atoms in the primitive cell, 16.27 Å³ per atom, 8.22 g/cm³", "Neighbours: U has 12 Si at 2.84 Å [cuboctahedron]. Si has 4 U at 2.84 Å and 8 Si at 2.84 Å [cuboctahedron].", "Formation energy: −0.384 eV per atom, from α-U (space group Cmcm) and Si (space group Fd-3m).", "Magnetism: no moments survive from a start with parallel spins.", "Band gap (PBE): none, so it is a metal. The density of states at the Fermi level, averaged over about 0.1 eV, is 0.82 per eV per atom. Spin–orbit coupling, which is left out, splits the 5f bands of uranium, and DFT can miss strong correlation in them, so the real states at the Fermi level may be quite different."]}, "run_times": {"this_calculation": ["VASP, PBE single point (4 atoms, 5×5×5 k-mesh, spin-polarised, light settings): 10 s on 16 vCPUs (Intel Xeon).", "The learned potential PET-OMat, finite-difference Hessian to precondition DFT's relaxation, 2 runs (4 atoms): 7 s each on 4 vCPUs (Intel Xeon).", "VASP, PBE relaxation, 2 runs (4 atoms, 2 steps): 14 s (500 k-points) and 24 s (13×13×13 k-mesh) on 16 vCPUs (AMD EPYC).", "VASP, PBE single point with band energies (4 atoms, 686 k-points, bands at 100 k-points): 12 s on 16 vCPUs (Intel Xeon).", "Together these used 17 vCPU-minutes."]}}